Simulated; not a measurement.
{"formula": "YPd2Si", "space_group": "Pnma", "property": "orbital make-up of the electronic states", "method": {"name": "r²SCAN, with Löwdin's projections of the states", "program": "our DFT code", "known_error": "In our tests on 61 crystals, our DFT code and VASP agreed within 0.05 eV on a centre and 1 point on a share nine times in ten, but another choice of orbitals often changes a share by 10 to 60% of itself, and typically moves a centre by 0.1 eV, or by 0.3 for an early metal's d and 0.7 for a metal's p."}, "notes": ["Our DFT code projects the states on free atoms' orbitals, made orthogonal by Löwdin's method, and our own script averages over energy, so counts and shares are approximate.", "A shell's centre is the mean energy of the middle 80% of its filled states, over all its element's atoms, and its marks are the means around their 10% and 90% points. Its count includes its share of the bonds, so a formally empty shell has one too.", "Energies are from the Fermi level, and states are counted down to −12 eV, or −17 for Y 4d and Si 3p. A shell may have gaps between its marks, so its centre is a mean and needn't be a level. Weight in a distant band can pull a mark far out, and the centre too.", "Densities of states are of both spins, and are converged to about 5%, except beside narrow peaks and in dips. Those at the Fermi level are averaged over about 0.1 eV, so beside a steep edge they take in its tail.", "The rest of the states lies in shells that aren't named, such as most elements' outer s, or in no orbital, as between the atoms. Most metals' empty p shells aren't projected on, so their neighbours' counts and shares take in part of that weight.", "The d shell of Y is wide enough to take in part of the neighbours' states, so its weight in the filled states and at the Fermi level can be too high."], "values": {"filled_shells": {"Y 4d": {"electrons_per_atom": 2.0, "centre_eV": -2.87, "lower_mark_eV": -6.7, "upper_mark_eV": -0.5}, "Pd 4d": {"electrons_per_atom": 9.3, "centre_eV": -3.73, "lower_mark_eV": -5.3, "upper_mark_eV": -2.2}, "Si 3p": {"electrons_per_atom": 3.0, "centre_eV": -3.59, "lower_mark_eV": -5.9, "upper_mark_eV": -0.8}}, "states_at_the_fermi_level_per_eV_per_atom": 0.36, "mean_states_per_eV_per_atom_in_ranges_from_the_fermi_level": {"−1.5 to 0 eV": 0.43, "−0.3 to 0 eV": 0.33, "0 to 0.3 eV": 0.45, "0 to 1.5 eV": 0.45}, "shares_at_the_fermi_level_percent": {"Y 4d": 35, "Si 3p": 25, "Pd 4d": 22, "the rest": 19}, "states_at_the_fermi_level_per_eV_per_atom_of_its_element": {"Y 4d": 0.49, "Pd 4d": 0.16, "Si 3p": 0.35}}, "structure": {"cell": {"a": 7.332, "b": 6.932, "c": 5.516}, "sites": [["Y", "4c", 0.0291, 0.25, 0.1425], ["Pd", "8d", 0.1768, 0.0521, 0.5939], ["Si", "4c", 0.377, 0.25, 0.857]], "relaxed_in": "r²SCAN", "starting_structure": "a calculated one from the Materials Project"}, "ground_state": {"method": "r²SCAN", "program": "our DFT code", "energy_above_hull_meV_per_atom": 0, "magnetic_order": "none"}, "notes_on_the_results": {"notes": ["Within 1.5 eV of the Fermi level the density of states, per eV and atom and averaged over about 0.1 eV, is highest (0.53) at −0.70 eV. Within 1.5 eV of the Fermi level it is lowest (0.30) at −0.40 eV."]}, "run_times": {"this_property": ["Our DFT code, r²SCAN single point with density of states (16 atoms, 175 k-points, 1,080-point k-mesh for the density of states): 39 s on 16 vCPUs (AMD EPYC)."]}}